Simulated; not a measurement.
{"molecule": "Zr(OtBu)3", "what": "The cross section and rate for the ionisation of tris(tert-butoxo)zirconium by electrons, with its polarisability, in the gas", "formula": "C12H27O3Zr", "ligands": {"OtBu": "tert-butoxo"}, "about": "Each species is calculated as one molecule in vacuum, in its lowest form found. Molecules are chosen to fill series, and some have never been made.", "series": ["The ions of M(OtBu)3, in the gas", "The ions of ZrX3, in the gas", "The ions of ZrCl₃₋ₙ(OtBu)ₙ, in the gas", "The ions of Zr(OtBu)ₙ, in the gas"], "method": {"structure": "The lowest form found of the neutral, a doublet, from starts that the learned potential OrbMol-v2 proposed. It was relaxed in ωB97X-D3(BJ), in PySCF.", "cross_section": "The binary-encounter-Bethe (BEB) model of Kim and Rudd (Phys. Rev. A 50, 3954), a formula with no fitted constant, on the binding and kinetic energies of Hartree–Fock orbitals from PySCF 2.15.1. Those are in def2-TZVP. The level with the largest share (100%) of the orbital that ωB97X-D3(BJ)'s ion lacks is moved to ωB97M-V's vertical ionisation energy, as is any that lies above that, and the others keep Hartree–Fock's energies, which are often too deep. The rates depend strongly on those levels, so they're rougher than the peak. It's the total over all the ions that a collision gives, but leaves out excitation followed by autoionisation. Orbitals of like energies are listed together. Atoms beyond Ne have that basis uncontracted, and SBKJC core potentials, after Huo and Kim (Chem. Phys. Lett. 319, 576). Ionisation from those cores is left out.", "on_G₀W₀'s_levels": "The same sum, on ωB97X-D3(BJ)'s orbitals in that basis, with their binding energies from PySCF's G₀W₀ (density-fitted, by analytic continuation), and with no level moved. Each estimates a band of the photoelectron spectrum, without spin–orbit coupling, though beyond about 20 eV a real band often breaks up into satellites. Levels that DFT puts deeper than 40 eV only keep DFT's energies, and are marked so. A level's make-up is Löwdin's, in the free atoms' orbitals. Each spin has levels of its own, which only roughly stand for the ion's multiplets.", "dipole_and_polarisability": "ωB97M-V without its VV10 term, in PySCF, with all electrons in x2c-TZVPPall and diffuse functions. The polarisability is the electronic part alone, from the dipole in small static fields."}, "checks_against_measurements": ["On 1 measured peak cross section of a transition metal's compound, BEB on Hartree–Fock's levels is off by 0.30 Å² (2.0%), but that is too few to judge. BEB on G₀W₀'s levels is off by 9.7%.", "The rates, and the cross sections away from the peak, aren't checked.", "On 23 measured first photoelectron bands of transition metals' compounds (mostly closed shells), G₀W₀ is off by a mean of 0.25 eV (2.6%) and at most 0.7 eV, which passes the limit of 5% that was set beforehand. Their deeper levels aren't checked.", "On 16 measured polarisabilities (of hydrides, halides, three metallocenes and OsO4), ωB97M-V is off by a mean of 0.31 Å³ (3.6%), which passes the limit of 6% that was set beforehand, as do its trends. It had no case like this one, so this counts as unchecked."], "vertical_ionisation_energy_eV": {"ωB97M-V": 5.8, "PBE0-D3(BJ)": 5.79, "r²SCAN-D4": 5.8, "B2GP-PLYP-D3(BJ)": 5.71}, "Hartree–Fock_orbitals_[binding_eV,kinetic_eV,electrons]": [[7.0, 27.0, 1, "moved to the ionisation energy"], [11.2, 52.2, 4], [11.6, 48.1, 8], [13.4, 37.0, 12], [13.8, 28.4, 6], [14.2, 39.1, 6], [14.9, 29.1, 12], [16.6, 30.7, 12], [17.1, 35.4, 6], [20.3, 44.4, 6], [25.3, 34.8, 12], [28.4, 43.0, 6], [34.7, 65.6, 4], [35.6, 68.2, 2], [39.6, 42.0, 1], [41.5, 42.0, 5], [68.0, 27.6, 2], [305.5, 435.9, 24], [558.3, 794.4, 6]], "BEB_cross_section_Å²": {"8 eV": 0.594, "10 eV": 1.05, "12 eV": 1.64, "15 eV": 4.31, "20 eV": 12.7, "30 eV": 25.5, "50 eV": 36.8, "70 eV": 39.7, "100 eV": 39.2, "200 eV": 31.6, "500 eV": 18.8, "1000 eV": 11.5}, "its_peak": {"eV": 79, "Å²": 39.9}, "BEB_rate_coefficient_for_Maxwellian_electrons_m³_per_s": {"kT = 2 eV": {"value": 1.6e-15, "with_the_methods'_highest_and_lowest_ionisation_energies": [1.6e-15, 1.7e-15]}, "kT = 3 eV": {"value": 8.5e-15, "with_the_methods'_highest_and_lowest_ionisation_energies": [8.5e-15, 8.8e-15]}, "kT = 5 eV": {"value": 4.9e-14, "with_the_methods'_highest_and_lowest_ionisation_energies": [4.9e-14, 4.9e-14]}, "kT = 10 eV": {"value": 2.6e-13, "with_the_methods'_highest_and_lowest_ionisation_energies": [2.6e-13, 2.6e-13]}}, "on_G₀W₀'s_levels": {"G₀W₀_levels_[binding_eV,kinetic_eV,electrons,make-up]": [[5.9, 26.4, 1, "63% Zr 4d, 34% Zr 5s"], [9.8, 56.8, 4, "67% O 2p, 24% C 2p"], [10.2, 51.7, 8, "51% O 2p, 31% C 2p"], [12.4, 36.5, 12, "54% C 2p, 29% H 1s"], [13.0, 29.1, 6, "57% C 2p, 42% H 1s"], [13.1, 40.9, 6, "44% C 2p, 25% H 1s"], [13.9, 29.0, 12, "56% C 2p, 32% H 1s"], [15.3, 30.0, 12, "63% C 2p, 22% H 1s"], [15.7, 35.9, 6, "52% C 2p"], [18.0, 46.2, 4, "25% C 2p, 23% C 2s"], [18.3, 46.0, 2, "24% O 2p, 22% C 2p"], [22.3, 35.7, 12, "47% C 2s, 32% H 1s"], [24.4, 45.1, 6, "49% C 2s"], [29.5, 66.5, 6, "54% O 2s"], [35.3, 41.5, 1, "99% Zr 4p"], [36.4, 41.0, 5, "91% Zr 4p"], [59.9, 27.7, 2, "97% Zr 4s", "DFT's"], [279.6, 435.5, 24, "99% C 1s", "DFT's"], [522.1, 793.8, 6, "100% O 1s", "DFT's"]], "BEB_cross_section_Å²": {"8 eV": 0.565, "10 eV": 1.07, "12 eV": 2.47, "15 eV": 6.84, "20 eV": 17.1, "30 eV": 31.6, "50 eV": 43.6, "70 eV": 46.2, "100 eV": 45.1, "200 eV": 35.9, "500 eV": 21.1, "1000 eV": 12.8}, "its_peak": {"eV": 74, "Å²": 46.3}, "BEB_rate_coefficient_for_Maxwellian_electrons_m³_per_s": {"kT = 2 eV": 2e-15, "kT = 3 eV": 1.1e-14, "kT = 5 eV": 6.5e-14, "kT = 10 eV": 3.2e-13}, "agreement": "Its first level, at 5.88 eV, is 1% above ωB97M-V's vertical ionisation energy. Its peak is 16% above that on Hartree–Fock's levels, and its rate at kT = 3 eV is 34% above theirs."}, "in_ωB97M-V": {"dipole_moment_D": 0.08, "mean_polarisability_Å³": 32.3}, "atoms_in_ωB97X-D3(BJ)_Å": "Zr 0.000 0.000 0.000; C 1.564 -1.289 -3.518; C 1.141 -2.132 -2.311; C 0.023 -3.105 -2.695; C 2.339 -2.887 -1.729; O 0.643 -1.261 -1.314; H 2.344 -0.570 -3.223; H 1.960 -1.923 -4.327; H 0.701 -0.725 -3.906; H -0.848 -2.551 -3.079; H -0.296 -3.683 -1.813; H 0.360 -3.810 -3.471; H 2.030 -3.463 -0.843; H 2.766 -3.583 -2.468; H 3.123 -2.176 -1.425; C -0.181 -0.090 4.088; C -0.742 -1.089 3.073; C -0.071 -2.457 3.230; C -2.262 -1.212 3.218; O -0.462 -0.604 1.775; H 0.907 0.017 3.953; H -0.647 0.898 3.945; H -0.374 -0.421 5.121; H -0.259 -2.881 4.229; H -0.458 -3.158 2.475; H 1.017 -2.363 3.090; H -2.535 -1.587 4.218; H -2.737 -0.230 3.071; H -2.660 -1.907 2.463; C -0.917 3.925 0.493; C -0.216 3.263 -0.697; C 1.200 3.819 -0.869; C -1.030 3.451 -1.980; O -0.116 1.877 -0.437; H -1.922 3.495 0.628; H -1.020 5.012 0.341; H -0.340 3.755 1.415; H 1.707 3.314 -1.706; H 1.788 3.649 0.047; H 1.179 4.901 -1.075; H -2.035 3.017 -1.858; H -1.139 4.519 -2.229; H -0.533 2.945 -2.822", "run_times": ["ωB97X-D3(BJ) relaxations of a neutral species, with its vibrations, and its single points in four functionals and with spin–orbit coupling, and its ions at that structure, its Hartree–Fock orbitals and its dipole in small fields, in PySCF (43 atoms): 4,452 s on 32 vCPUs (AMD EPYC).", "ωB97X-D3(BJ) single points of a neutral and its cation, with the neutral's Hartree–Fock orbitals and G0W0 levels, in PySCF (43 atoms): 2,258 s on 32 vCPUs (Intel Xeon)."]}